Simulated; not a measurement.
{"formula": "CoRhSn4", "space_group": "C2/c", "property": "Mössbauer parameters", "of": {"nucleus": "119Sn"}, "method": {"name": "r²SCAN", "program": "dft", "known_error": "In our tests its isomer shifts missed 27 measured ones by 0.12 mm/s on average, and its splittings were typically a quarter off, and too large for tin(II)."}, "notes": ["The parameters are for atoms at rest. Velocities are for the γ ray of 23.87 keV. The splitting has the sign of eQVzz, for the excited level's tabulated quadrupole moment Q of −132 mb (Stone, IAEA, INDC(NDS)-0833, 2021). A site's number counts its element's sites in the structure's order.", "The hyperfine field rests on the calculated magnetic order, leaves out its orbital and dipolar parts, and isn't given as a value. At Sb in Pd₂MnSb it was 15% too large (Phys. Rev. C 13, OSTI 7362589).", "The isomer shift is against CaSnO₃ or SnO₂, from the density at the nucleus by a straight line that is fitted to the measured shifts of 27 sites. How well it ranks similar crystals hasn't been tested.", "Spin–orbit coupling is left out, which can move the gradients at and beside Sn. In our tests it moved some heavy elements' by next to nothing, and Bi's in Bi₂Se₃ by over half.", "The gradients are those of the magnetic state, whose order, uneven filling of the orbitals or slight distortion can give a site a gradient or an asymmetry that the structure's symmetry forbids.", "Where the asymmetry is near 1, the signs and Vzz's axis say little.", "The remaining notes are on the crystal's structure and ground state.", "r²SCAN puts the magnetic metals Cr, Fe and Co too low in energy beside many of their compounds, so one that has been made can seem unstable, most of all where that element is among its competing phases. r²SCAN puts grey tin, the reference for Sn, about 0.1 eV per atom too far below white tin, the metal (against the real difference in Mehl et al., arXiv:2010.07168). So a metal's formation energy can be about 0.1 eV too high for each Sn atom, as our fit to measured intermetallics also finds, with a wide scatter. That changes its energy above the hull only where elemental Sn is a competing phase."], "caution": "The crystal's structure or ground state is in some doubt; see the notes after the results.", "structure": {"cell": {"a": 8.396, "b": 14.299, "c": 5.77, "beta": 132.58}, "sites": [["Co", "4e", 0, 0.2039, 0.25], ["Rh", "4e", 0, 0.5308, 0.25], ["Sn", "8f", 0.1601, 0.3335, 0.6509], ["Sn", "8f", 0.1729, 0.0691, 0.6465]], "relaxed_in": "r²SCAN", "starting_structure": "a calculated one from the Alexandria database"}, "values": {"sites": {"Sn1": {"isomer_shift_mm_per_s": 2.26, "quadrupole_splitting_mm_per_s": -2.54, "Vzz_1e21_V_per_m2": 26.7, "asymmetry": 0.97, "Vzz_axis": "at 86° to its shortest bond (to Co)", "contact_hyperfine_field_T": null}, "Sn2": {"isomer_shift_mm_per_s": 2.17, "quadrupole_splitting_mm_per_s": 1.65, "Vzz_1e21_V_per_m2": -18.0, "asymmetry": 0.82, "Vzz_axis": "at 21° to its shortest bond (to Co)", "contact_hyperfine_field_T": null}}, "mean_isomer_shift_mm_per_s": 2.22}, "ground_state": {"method": "r²SCAN", "program": "dft", "energy_above_hull_meV_per_atom": 137, "magnetic_order": "antiferromagnetic"}, "notes_on_the_results": {"notes": ["At Sn1 the calculation gives a contact hyperfine field of size 9.8 T.", "At Sn2 the calculation gives a contact hyperfine field of size 5.6 T.", "By Löwdin's projections, Sn1's valence shell holds 1.56 s and 2.48 p electrons, of which the p orbital along the axis of Vzz holds 0.68 electrons, and the two across it 0.90 each on average; Sn2's valence shell holds 1.50 s and 2.52 p electrons, of which the p orbital along the axis of Vzz holds 0.96 electrons, and the two across it 0.78 each on average. These counts move charge from anions to cations, so they compare only between sites with like neighbours, and to about 0.03 electron. In our tests such counts followed large changes of a gradient, but not always those of about 10%. In a few test crystals an s electron was worth about +3.6 mm/s of shift, and a p electron −0.4.", "The remaining notes are on the crystal's structure and ground state.", "DFT often gives a metal weak moments that the real one lacks, so this one's may not be real."]}, "run_times": {"this_property": ["r²SCAN single point with electric field gradients, 2 runs (24 atoms, spin-polarised): 4.9 min (192 k-points) and 9.6 min (384 k-points) on 16 vCPUs (Intel Xeon).", "r²SCAN single point (24 atoms, 180 k-points, spin-polarised): 6.0 min on 16 vCPUs (Intel Xeon).", "Together these used 5.5 vCPU-hours."]}}